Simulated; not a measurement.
{"formula": "C8H12O8Si", "space_group": "P-42_1c", "property": "Bader charges", "method": {"name": "r²SCAN+rVV10, with Bader's analysis of the density", "program": "our DFT code", "known_error": "In our tests on over 100 crystals, our DFT code's and VASP's mean charges of an element differed by 0.01 e in the median, and by about 0.3 e at most, in perchlorates, where our DFT code's match a calculation with all the electrons."}, "notes": ["Sites are numbered by element in the order of the structure's list, and are given only where an element's atoms differ by 0.05 e or more.", "A Bader charge is not an oxidation state: in a salt it's usually smaller, and in an alloy it also counts how the atoms share the space.", "Our own script averages the atoms' charges, and gives any maximum of the density on a bond between two like atoms of a non-metal or metalloid to those atoms.", "The remaining notes are on the crystal's structure and ground state.", "In a crystal of molecules, the gap in r²SCAN+rVV10 was typically 35 to 45% narrower than by G₀W₀ in our tests."], "structure": {"cell": {"a": 7.034, "c": 11.098}, "sites": [["H", "8e", 0.0679, 0.2147, 0.3482], ["H", "8e", 0.087, 0.6521, 0.2501], ["H", "8e", 0.1211, 0.1531, 0.7003], ["Si", "2a", 0, 0, 0], ["C", "8e", 0.0782, 0.7492, 0.3264], ["C", "8e", 0.1716, 0.6761, 0.9343], ["O", "8e", 0.0849, 0.8433, 0.9048], ["O", "8e", 0.1224, 0.681, 0.5373]], "relaxed_in": "r²SCAN+rVV10", "starting_structure": "a measured one from the Crystallography Open Database"}, "values": {"mean_charges_e": {"H": 0.08, "Si": 3.32, "C": 0.79, "O": -1.33}, "charges_of_unlike_sites_e": {"C1": -0.04, "C2": 1.61, "O1": -1.42, "O2": -1.24}, "mean_basin_volumes_Å3": {"H": 6.1, "Si": 2.9, "C": 7.8, "O": 16.8}}, "ground_state": {"method": "r²SCAN+rVV10", "program": "our DFT code", "energy_above_hull_meV_per_atom": 179, "magnetic_order": "none"}, "notes_on_the_results": {"notes": ["The remaining notes are on the crystal's structure and ground state.", "Its volume ends 8% smaller than in the measured structure from which it began. The calculation leaves out thermal and zero-point expansion."]}, "run_times": {"this_property": ["Our DFT code, r²SCAN+rVV10 single point with Bader charges (58 atoms, 72 k-points): 29 s on 16 vCPUs (AMD EPYC)."]}}